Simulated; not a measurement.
{"formula": "Sc8RhZn2", "space_group": "C2/m", "property": "magnetic moments under pressure", "method": {"name": "r²SCAN, from cells of slightly less and more volume with the shape and atoms relaxed, at 0 K", "program": "dft", "known_error": "In our tests of r²SCAN on three strongly magnetic metals, the net moment's fall with pressure was within 12% of the measured one in two of them, but three times too small in YFe₂, and in 29 crystals whose d ln m/d ln V was 1 or more, another meta-GGA found no magnetic order in half, and typically differed by a factor of two in the rest."}, "caution": "The crystal's structure or ground state is in some doubt; see the notes after the results.", "values": {"log_moment_slope_with_log_volume": 1.35, "hydrostatic_bulk_modulus_GPa": 72.8}, "structure": {"cell": {"a": 16.065, "b": 4.827, "c": 6.351, "beta": 110.57}, "sites": [["Sc", "4i", 0.0918, 0, 0.4382], ["Sc", "4i", 0.1619, 0, 0.965], ["Sc", "4i", 0.3047, 0, 0.7022], ["Sc", "4i", 0.477, 0, 0.217], ["Rh", "2a", 0, 0, 0], ["Zn", "4i", 0.3212, 0, 0.2979]], "relaxed_in": "r²SCAN", "starting_structure": "a calculated one from the Alexandria database"}, "ground_state": {"method": "r²SCAN", "program": "dft", "energy_above_hull_meV_per_atom": 39, "magnetic_order": "ferromagnetic", "kind_of_order_is_decided_in_this_method": false}, "notes_on_the_results": {"notes": ["With 2% less and more volume (steps of 0.02 in ln V), and the shape and atoms relaxed, in the same magnetic order, the pressure changes by +1.51 and −1.40 GPa, which is a bulk modulus of 72.8 GPa. Each 1% of volume changes a by 0.32%, b by 0.36% and c by 0.31%, and the angles too.", "The integral of the spin density's size, which is 0.18 μB per atom, changes by −2.80% when squeezed and by +2.59% when stretched, so d ln m/d ln V is 1.35. The net moment changes by −0.032 and +0.029 μB per formula unit.", "The remaining notes are on the crystal's structure and ground state.", "The magnetic order is undecided, since the lowest states are too close to rank with confidence. DFT often gives a metal weak moments that the real one lacks, so this one's may not be real."]}, "run_times": {"this_property": ["r²SCAN relaxation in a fixed cell, 7 runs (11 atoms, 384 k-points, spin-polarised): from 61 s to 2.7 min (both of those: 4 steps) on 16 vCPUs, summing to 13 min."]}}